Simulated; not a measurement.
{"formula": "Ni5Rh2Cu", "space_group": "I4/mmm", "property": "relaxed structure and formation energy", "method": {"name": "r²SCAN", "program": "dft", "known_error": "On magnetic metals in our tests, it missed measured formation enthalpies by 0.08 eV per atom and volumes by 2% on average. Its competing phases and elements may have used any of our builds. Put on one zero, their energies agreed within 0.13 meV per atom in nine of ten, but about one magnetic run in fifty ended in another state."}, "notes": ["A learned potential took the relaxation's first steps, and DFT finished it. No distortion of lower symmetry was looked for, except any that an order of spins or orbitals brings, so the crystal may be unstable against one.", "The hull is built from a list of measured and predicted phases of these elements, in the same method. Most of those were relaxed by a learned potential and then loosely by DFT, which in a few left the potential's cell as it was.", "In our tests the cohesive energies of 22 transition metals missed by 0.4 eV per atom on average, and a compound carries its elements' errors in proportion.", "The states at the Fermi level are averaged over about 0.1 eV.", "A label such as Ni1 counts that element's sites, in the structure's order.", "The formation energy is relative to ferromagnetic fcc Ni, fcc Rh and fcc Cu.", "Our list of phases has no other structure of this formula, so none was compared.", "The calculation leaves out spin–orbit coupling, which is strong on Rh, and can change or remove the moments, and with them the order and any gap.", "r²SCAN can give a metal moments that are too large, or that the real one lacks, and can choose the wrong order."], "values": {"formation_energy_eV_per_atom": 0.047, "energy_above_hull_meV_per_atom": 48, "cohesive_energy_eV_per_atom": 4.71, "band_gap_eV": 0.0, "states_at_fermi_level_per_eV_per_atom": 0.84, "unenhanced_sommerfeld_coefficient_mJ_per_K2_per_mol_of_atoms": 1.98, "density_g_per_cm3": 10.06, "volume_Å3_per_atom": 11.61, "magnetic_order": "ferromagnetic", "kind_of_order_is_decided_in_this_method": true, "net_moment_μB_per_formula_unit": 5.47, "dimensions_of_bonding": 3, "is_polar": false, "nearest_neighbours_Å": {"Ni–Cu": 2.47, "Ni–Ni": 2.47, "Ni–Rh": 2.56}, "neighbours": {"Ni1": "8 Ni at 2.47 Å and 4 Cu at 2.58 Å [cuboctahedron]", "Ni2": "6 Ni (2 at 2.47 and 4 at 2.58 Å), 2 Cu at 2.47 Å and 4 Rh (2 at 2.56 and 2 at 2.59 Å) [cuboctahedron]", "Rh": "8 Ni (4 at 2.56 and 4 at 2.59 Å) and 4 Rh at 2.58 Å [cuboctahedron]", "Cu": "12 Ni (8 at 2.47 and 4 at 2.58 Å) [cuboctahedron]"}, "shortest_distances_of_other_pairs_Å": {"Rh–Cu": 3.46, "Cu–Cu": 3.65}, "lowest_mixture_of_other_formulas": [{"formula": "Ni4Rh", "space_group": "I4/m", "share_of_atoms": 0.781, "formation_energy_eV_per_atom": -0.002, "structure_is_from": "Alexandria"}, {"formula": "Cu", "share_of_atoms": 0.125}, {"formula": "Rh", "share_of_atoms": 0.094}], "energy_above_that_mixture_meV_per_atom": 48}, "structure": {"cell": {"a": 3.653, "c": 13.922}, "sites": [["Ni", "2a", 0, 0, 0], ["Ni", "8g", 0, 0.5, 0.1197], ["Rh", "4e", 0, 0, 0.2515], ["Cu", "2b", 0, 0, 0.5]], "relaxed_in": "r²SCAN", "before_relaxation": {"source": "a calculated one from the Alexandria database", "space_group": "I4/mmm", "cell": {"a": 3.686, "c": 14.152}, "sites": [["Ni", "2a", 0, 0, 0], ["Ni", "8g", 0, 0.5, 0.1202], ["Rh", "4e", 0, 0, 0.2511], ["Cu", "2b", 0, 0, 0.5]]}}, "run_times": {"relaxation_and_ground_state": ["The learned potential PET-OMat, first guess at the structure, which DFT may not use (8 atoms): 16 s on 4 vCPUs (AMD EPYC).", "r²SCAN single point, 15 runs: from 7 s (8 atoms, 512 k-points, light settings) to 43 s (16 atoms, 256 k-points, spin-polarised, light settings) on 4 vCPUs, summing to 6.8 min.", "r²SCAN single point, 10 runs (16 atoms, spin-polarised): from 11 s (484 k-points) to 2.2 min (256 k-points, light settings) on 16 vCPUs, summing to 6.6 min.", "r²SCAN relaxation, 6 runs (spin-polarised): from 9 s (8 atoms, 400 k-points, 5 steps) to 2.5 min (16 atoms, 480 k-points, 4 steps) on 16 vCPUs, summing to 5.0 min.", "r²SCAN single point with band energies (8 atoms, 1,125 k-points, bands at 223 k-points, spin-polarised): 14 s on 16 vCPUs (AMD EPYC).", "Together these used 3.6 vCPU-hours."]}}